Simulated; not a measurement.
{"series": "Single impacts of Ar on bare W(110), after adding 7.1 Cl per nm², along the normal, aimed at a point 0.1 Å from the highest atom, which is Cl", "what_changes": "the impact's energy", "about": "These values are gathered from the members' own records, and the series may have further members that aren't given here. A pair of members is compared in the methods that have both. The methods disagree on it if two put it in opposite orders, each by more than any stated margin, and it's otherwise too close to tell if one is within that margin. Signs are counted likewise. A percentage is null where the mean size is within the margin. Agreement between methods doesn't show that they're right.", "quantities": [{"quantity": "the share of its energy that the projectile takes away, in %", "methods_and_checks": ["Each value is from one trajectory of a neutral atom into a slab at rest, by Born–Oppenheimer dynamics in VASP in the functional that is named. It hasn't been checked against measurements. The periodic cells are small, which can change what leaves and the damage. Such cells were tested against much larger ones with Ar, on a learned potential. Where either cell lost an atom off its top, both lost as many in about 70%. The counts of broken bonds differed by 28% of their mean. Bonds are judged by distance."], "members": [{"member": "25 eV", "note": "In r²SCAN: The Ar is reflected, and keeps 1.68 eV (6.7% of its energy). Nothing else leaves within 459 fs. Once relaxed, atoms of the slab that have moved by over 1 Å: 3 Cl (the deepest began 1.9 Å above the host's top). The furthest move is 3.01 Å. Bonds between its remaining atoms that are broken: 7 W–Cl. New ones: 3 W–Cl (2.33 to 2.47 Å). That is only a rearrangement, within 0.2 eV of the untouched slab's energy.", "r²SCAN": 6.7}, {"member": "50 eV", "note": "In r²SCAN: The Ar is reflected, and keeps 3.62 eV (7.2% of its energy). Knocked off the top: Cl. Once relaxed, atoms of the slab that have moved by over 1 Å: 3 Cl (the deepest began 1.9 Å above the host's top), of which 1 took a like atom's place. The furthest move is 3.97 Å. Bonds between its remaining atoms that are broken: 7 W–Cl. New ones: 4 W–Cl (2.36 to 3.28 Å).", "r²SCAN": 7.2}]}, {"quantity": "the projectile's greatest depth beneath the host's highest atom, in Å", "methods_and_checks": ["Each value is from one trajectory of a neutral atom into a slab at rest, by Born–Oppenheimer dynamics in VASP in the functional that is named. It hasn't been checked against measurements."], "members": [{"member": "25 eV", "r²SCAN": -3.0}, {"member": "50 eV", "r²SCAN": -2.68}]}, {"quantity": "the greatest kinetic energy of any of the slab's atoms, in eV", "methods_and_checks": ["Each value is from one trajectory of a neutral atom into a slab at rest, by Born–Oppenheimer dynamics in VASP in the functional that is named. It hasn't been checked against measurements."], "members": [{"member": "25 eV", "r²SCAN": 13.82}, {"member": "50 eV", "r²SCAN": 33.48}]}, {"quantity": "the potential energy at the step with the greatest force on the projectile, in eV", "methods_and_checks": ["Single points in VASP on structures from one r²SCAN trajectory for each member, counted from the slab at rest and the projectile far away. All the methods share those structures, and what an impact leaves is partly chance, so their agreement doesn't make a jump between members a trend. No such energy has been checked against a measurement."], "members": [{"member": "25 eV", "r²SCAN": 12.53, "r²SCAN+rVV10": 12.37, "PBEsol": 11.7, "RPBE": 12.68}, {"member": "50 eV", "r²SCAN": 24.64, "r²SCAN+rVV10": 24.45, "PBEsol": 23.61, "RPBE": 24.86}], "agreement": {"margin": 0.2, "all methods": {"on_each_member's_sign": {"agree": 2, "disagree": 0}, "on_each_pair's_order": {"agree": 1, "disagree": 0}}, "r²SCAN+rVV10 against r²SCAN": {"on_each_member's_sign": {"agree": 2, "disagree": 0}, "on_each_pair's_order": {"agree": 1, "disagree": 0}, "mean_difference": -0.175, "mean_absolute_difference_as_percent_of_the_mean_size": 0.9, "mean_absolute_difference_in_changes_between_members_as_percent_of_their_mean_size": 0.2}, "PBEsol against r²SCAN": {"on_each_member's_sign": {"agree": 2, "disagree": 0}, "on_each_pair's_order": {"agree": 1, "disagree": 0}, "mean_difference": -0.93, "mean_absolute_difference_as_percent_of_the_mean_size": 5.0, "mean_absolute_difference_in_changes_between_members_as_percent_of_their_mean_size": 1.7}, "RPBE against r²SCAN": {"on_each_member's_sign": {"agree": 2, "disagree": 0}, "on_each_pair's_order": {"agree": 1, "disagree": 0}, "mean_difference": 0.185, "mean_absolute_difference_as_percent_of_the_mean_size": 1.0, "mean_absolute_difference_in_changes_between_members_as_percent_of_their_mean_size": 0.6}}}, {"quantity": "the lasting energy of the relaxed slab and of all that left it, in eV", "methods_and_checks": ["Single points in VASP on structures from one r²SCAN trajectory for each member, counted from the slab at rest and the projectile far away. All the methods share those structures, and what an impact leaves is partly chance, so their agreement doesn't make a jump between members a trend. No such energy has been checked against a measurement. The periodic cells are small, which can change what leaves and the damage. Such cells were tested against much larger ones with Ar, on a learned potential. Where either cell lost an atom off its top, both lost as many in about 70%. The counts of broken bonds differed by 28% of their mean. Bonds are judged by distance."], "members": [{"member": "25 eV", "note": "One k-point couples the damage to its periodic images, so each method's value includes +0.14 eV, by which a shifted 2×2 mesh changes r²SCAN's on the same structures.", "r²SCAN": 0.07, "r²SCAN+rVV10": 0.11, "PBEsol": 0.13, "RPBE": 0.03}, {"member": "50 eV", "note": "One k-point couples the damage to its periodic images, so each method's value includes +0.17 eV, by which a shifted 2×2 mesh changes r²SCAN's on the same structures.", "r²SCAN": 4.11, "r²SCAN+rVV10": 4.36, "PBEsol": 4.46, "RPBE": 3.43}], "agreement": {"margin": 0.3, "all methods": {"on_each_member's_sign": {"agree": 1, "disagree": 0, "too_close_to_tell": 1}, "on_each_pair's_order": {"agree": 1, "disagree": 0}}, "r²SCAN+rVV10 against r²SCAN": {"on_each_member's_sign": {"agree": 1, "disagree": 0, "too_close_to_tell": 1}, "on_each_pair's_order": {"agree": 1, "disagree": 0}, "mean_difference": 0.145, "mean_absolute_difference_as_percent_of_the_mean_size": 6.9, "mean_absolute_difference_in_changes_between_members_as_percent_of_their_mean_size": 5.2}, "PBEsol against r²SCAN": {"on_each_member's_sign": {"agree": 1, "disagree": 0, "too_close_to_tell": 1}, "on_each_pair's_order": {"agree": 1, "disagree": 0}, "mean_difference": 0.205, "mean_absolute_difference_as_percent_of_the_mean_size": 9.8, "mean_absolute_difference_in_changes_between_members_as_percent_of_their_mean_size": 7.2}, "RPBE against r²SCAN": {"on_each_member's_sign": {"agree": 1, "disagree": 0, "too_close_to_tell": 1}, "on_each_pair's_order": {"agree": 1, "disagree": 0}, "mean_difference": -0.36, "mean_absolute_difference_as_percent_of_the_mean_size": 17.2, "mean_absolute_difference_in_changes_between_members_as_percent_of_their_mean_size": 15.8}}}]}